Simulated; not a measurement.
{"formula": "Ba2BiFeS5", "space_group": "Pnma", "property": "the elastic constants, and the bulk, shear and Young's moduli, in a hybrid", "method": {"name": "small strains in a hybrid, starting from the crystal as relaxed in r²SCAN0", "program": "dft", "run_in": "r²SCAN0", "as_run": ["The DFT code strained the relaxed crystal in r²SCAN0. Its stresses aren't corrected for its coarse k-mesh, since we make no such correction for a magnetic insulator."], "in_general": "The crystal is strained slightly along each independent direction, in the hybrid that relaxed it and its own magnetic order. Each cell's atoms are relaxed on a coarse k-mesh, and r²SCAN's change of stress on a fine one corrects for that, except in a magnetic or correlated insulator, or where a strain nearly closes r²SCAN's gap. The moduli are Hill's means at 0 K. The DFT code relaxes the crystal and each strained cell's atoms, and gives the stresses. Our own scripts combine them and fit the constants."}, "notes": ["The DFT code strained the relaxed crystal in r²SCAN0. Its stresses aren't corrected for its coarse k-mesh, since we make no such correction for a magnetic insulator."], "structure": {"cell": {"a": 12.23, "b": 8.928, "c": 9.007}, "sites": [["Ba", "8d", 0.1768, 0.0082, 0.1178], ["Bi", "4c", 0.4822, 0.25, 0.9717], ["Fe", "4c", 0.4044, 0.25, 0.3252], ["S", "4c", 0.0041, 0.25, 0.971], ["S", "4c", 0.2261, 0.25, 0.3817], ["S", "4c", 0.2884, 0.25, 0.8756], ["S", "8d", 0.0557, 0.5479, 0.6788]], "relaxed_in": "r²SCAN0", "starting_structure": "a measured one from the Crystallography Open Database"}, "values": {"bulk_modulus_in_GPa": 33, "shear_modulus_in_GPa": 20, "Young's_modulus_in_GPa": 50}, "notes_on_the_results": {"notes": ["Elastic constants in GPa (atoms relaxed under strains of about 1%, x along a and y in the plane of a and b, averaged over magnetic domains): C₁₁ = 71.0, C₁₂ = 18.0, C₁₃ = 14.6, C₂₂ = 68.7, C₂₃ = 29.8, C₃₃ = 43.6, C₄₄ = 30.1, C₅₅ = 17.6, C₆₆ = 17.4.", "A polycrystal, by Hill's mean: bulk modulus 33.4 GPa, shear modulus 19.9 GPa, Young's modulus 49.8 GPa, Poisson's ratio 0.25."]}, "run_times": {"this_calculation": ["r²SCAN0 relaxation in a fixed cell for the elastic constants, 9 runs (72 atoms, 2 k-points, spin-polarised): from 1.9 min (3 steps) to 7.0 min (5 steps) on 32 vCPUs, summing to 41 min."]}}